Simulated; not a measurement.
{"formula": "K2NaTlF6", "space_group": "Fm-3m", "property": "refractive index and optical absorption", "method": {"name": "r²SCAN by independent particles, moved to HSE06's gap, without excitons, local fields, phonons or spin–orbit coupling", "program": "dft", "known_error": "In our tests on 54 crystals with direct gaps over 1.2 eV, it missed the refractive index measured below the gap by 3% on average, while Abbe numbers were about a quarter too high, and absorption near the edge was often only half the measured."}, "notes": ["If p, d or f levels of Tl form a band edge, spin–orbit coupling mixes them, which can brighten a weak or forbidden transition, though not one that parity forbids.", "The onsets rest on HSE06's gap, which is too narrow in such halides, and leave out excitons, which lower a real edge and so take back part of that error. In our tests on five, that gap lay from 1.5 eV under the measured edge of absorption to 0.3 above it.", "The remaining notes are on the crystal's structure and ground state.", "A real form can lie above another if it is made at high pressure or temperature. DFT can also misrank two forms, as r²SCAN puts rutile above anatase, and hcp Co above bcc.", "The gap of a halide in r²SCAN is typically 25 to 35% too narrow, by our tests."], "structure": {"cell": {"a": 8.694}, "sites": [["K", "8c", 0.25, 0.25, 0.25], ["Na", "4a", 0, 0, 0], ["Tl", "4b", 0.5, 0.5, 0.5], ["F", "24e", 0.2525, 0, 0]], "relaxed_in": "r²SCAN", "starting_structure": "a calculated one from the Materials Project"}, "values": {"refractive_index_at_long_wavelengths": 1.46, "electronic_permittivity": 2.13, "refractive_index_at_589_nm": 1.47, "abbe_number": 59, "onset_of_direct_absorption_at_1_per_μm_eV": 6.43, "onset_above_band_gap_eV": 0.73, "onset_of_direct_absorption_at_10_per_μm_eV": 6.63, "direct_absorption_at_589_nm_per_μm": 0, "efficiency_of_an_ideal_solar_cell_0.5_μm_thick_by_direct_absorption_percent": 0.0}, "ground_state": {"method": "r²SCAN", "program": "dft", "energy_above_hull_meV_per_atom": 21, "magnetic_order": "none"}, "notes_on_the_results": {"notes": ["Every transition is moved up by 1.28 eV, which makes the least direct gap 5.70 eV, as in HSE06. That is also its band gap.", "The transition across r²SCAN's least direct gap, at Γ, is forbidden or nearly so: its Kane energy 2|p|²/m is under 0.01 eV. The first transition at that point whose mean Kane energy is 1 eV or more lies 0.76 eV higher.", "Direct absorption that is under 1 per μm, but can still matter in a thick piece, begins at the least direct gap of 5.70 eV.", "Up to 13 eV, the mean ε₂, smoothed, has 5 peaks, of which the lowest in energy and the most prominent are 1.8 at 7.4 eV, 2.7 at 8.7 eV, 1.6 at 11.8 eV and 1.6 at 12.4 eV.", "The remaining notes are on the crystal's structure and ground state.", "Another structure of this formula, one from Alexandria in space group P2_1/c, lies 21 meV per atom below the crystal."]}, "run_times": {"this_property": ["HSE06 single point with band energies (10 atoms, 3×3×3 k-mesh, bands at 3 k-points): 13 s on 16 vCPUs (AMD EPYC).", "r²SCAN single point with independent-particle optics, 2 runs (10 atoms, 5×5×5 k-mesh): 7 s (1 k-point for the optics, 20 empty bands) and 31 s (34 empty bands) on 4 vCPUs (AMD EPYC).", "Together these used 6.0 vCPU-minutes."]}}